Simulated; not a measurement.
{"formula": "Co2O(PO4)", "space_group": "I4_1/amd", "property": "Raman spectrum", "method": {"name": "harmonic modes at Γ, from force constants by displacements in r²SCAN+U", "program": "The DFT code, with our own scripts for the modes and their symmetries", "known_error": "In our tests on 8 metals, half of 23 measured Raman lines were met within 2.1%, but three were 13 to 15% off."}, "notes": ["Only a few kinds of bond are examined in naming a mode's motion, so it may also stretch others.", "The lines' areas aren't calculated.", "Scattering by magnons is left out.", "The k-points can move a metal's low modes far: in our tests a denser mesh raised one by half in one metal, and made a large imaginary one real in another.", "The remaining notes are on the crystal's structure and ground state.", "A real form can lie above another if it is made at high pressure or temperature. DFT can also misrank two forms, as r²SCAN puts rutile above anatase, and hcp Co above bcc.", "r²SCAN+U can choose the wrong magnetic order, or give one to a crystal that really has none."], "caution": "Some of these results are doubtful; see the notes after them.", "values": {"lines_allowed_by_symmetry": 12, "strongest_line_cm-1": null, "strongest_line_percent_of_area": null, "strongest_line_efficiency_1e-9_per_cm_per_sr": null, "total_efficiency_1e-9_per_cm_per_sr": null, "lines": [{"frequency_cm-1": 63, "symmetry": "Eg", "kinetic_energy_and_motion": "O 96%; turns PO₄ groups"}, {"frequency_cm-1": 160, "symmetry": "B1g", "kinetic_energy_and_motion": "O 76%, P 24%; shifts PO₄ groups"}, {"frequency_cm-1": 221, "symmetry": "Eg", "kinetic_energy_and_motion": "O 96%"}, {"frequency_cm-1": 275, "symmetry": "Eg", "kinetic_energy_and_motion": "O 75%, P 25%; shifts PO₄ groups"}, {"frequency_cm-1": 341, "symmetry": "A1g", "kinetic_energy_and_motion": "O 100%; bends PO₄ groups"}, {"frequency_cm-1": 402, "symmetry": "B1g", "kinetic_energy_and_motion": "O 97%; stretches Co–O"}, {"frequency_cm-1": 487, "symmetry": "B2g", "kinetic_energy_and_motion": "O 100%; bends PO₄ groups"}, {"frequency_cm-1": 544, "symmetry": "B1g", "kinetic_energy_and_motion": "O 62%, P 38%; bends PO₄ groups"}, {"frequency_cm-1": 605, "symmetry": "Eg", "kinetic_energy_and_motion": "O 73%, P 27%; bends PO₄ groups"}, {"frequency_cm-1": 991, "symmetry": "Eg", "kinetic_energy_and_motion": "O 60%, P 40%; stretches P–O antisymmetrically"}, {"frequency_cm-1": 1001, "symmetry": "B1g", "kinetic_energy_and_motion": "O 64%, P 36%; stretches P–O antisymmetrically"}, {"frequency_cm-1": 1011, "symmetry": "A1g", "kinetic_energy_and_motion": "O 100%; stretches P–O symmetrically"}], "optical_modes_by_where_symmetry_allows_them": {"Raman": "2A1g + 4B1g + B2g + 5Eg", "infrared": "5A2u + 7Eu", "neither Raman nor infrared": "2A1u + A2g + 2B1u + 4B2u"}}, "structure": {"origin_choice": 2, "cell": {"a": 5.371, "c": 12.039}, "sites": [["Co", "8c", 0, 0, 0], ["P", "4b", 0, 0.25, 0.375], ["O", "4a", 0, 0.75, 0.125], ["O", "16h", 0, 0.0098, 0.3059]], "relaxed_in": "r²SCAN+U (U = 2.3 eV on Co)", "starting_structure": "a calculated one from the Materials Project"}, "ground_state": {"method": "r²SCAN+U", "program": "dft", "energy_above_hull_meV_per_atom": 43, "magnetic_order": "antiferromagnetic"}, "notes_on_the_results": {"notes": ["In r²SCAN+U the crystal has no gap, so any laser would be in resonance.", "A separate calculation of its harmonic spectrum, by frozen waves, found no imaginary mode at its own wavevectors.", "The remaining notes are on the crystal's structure and ground state.", "Another structure of this formula, one from the Materials Project in space group C2/c, lies 23 meV per atom below the crystal.", "The crystal comes out as a metal with its U, which suits insulators: a U favours moments, and an order of charges or orbitals that would open a gap can be missed."]}, "run_times": {"this_property": ["r²SCAN+U finite-difference Γ-point phonons with their ground state (16 atoms, 512 k-points, spin-polarised): 78 min on 16 vCPUs (Intel Xeon)."]}}